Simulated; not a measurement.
{"material": "amorphous Si₄₁C₂₅B₂₃H₁₁ at 2.275 g/cm³", "family": "covalent amorphous films", "design": {"base": "Si", "second": "B", "second_percent": 23, "third": "C", "third_percent": 25, "fourth": "H", "fourth_percent": 11, "packing": 94}, "nominal_atomic_percent": {"B": 23.0, "C": 25.0, "H": 11.0, "Si": 41.0}, "method": "One cell of this glass, which learned potentials quenched from the melt and DFT then relaxed. One cell's values scatter about the glass's. Springs hindered gas molecules from forming while it was hot, and where there is Si they also hinder any O from bonding to C or H. The density is an input. So fast a quench leaves far more dangling bonds than a real film has, and the composition may really crystallise or unmix. VASP then calculated the cells in r²SCAN+rVV10 at one k-point, without spin. A cell counts as relaxed if no force is over 0.15 eV/Å. A learned potential proposes how the ions follow a strain or a field, and directions in which it slides are pinned. That can leave one cell's modulus a fifth too high. The moduli are Voigt's averages, an upper bound. Neighbours are counted within 0.4 Å of the sum of their covalent radii but not across four-membered rings, and their means are over the atoms other than hydrogen. The mean bond length averages each kind of bond's median, and leaves out bonds to hydrogen. The formation energy is from the elements' crystals and molecules, whose runs had their own cutoff and k-meshes, with no correction. The electrons' responses are plain r²SCAN's. The spectrum is of independent electrons on a finer mesh, with the empty bands raised by HSE06's shift. The index is at 633 nm, from ε∞ in a finite field, with that spectrum's dispersion. A defect's absorption can pull a cell's index below √ε∞.", "check_against_measurements": {"summary": "Against measurements on deposited films, at their measured densities, this method's mean error, and its root-mean-square error in a change, were: Young's modulus 15% high and 31% (9 cases, and 4 with no value); index 31% high and 76% (10 cases, and 7 with no value); dielectric constant κ 4% low and 23% (13 cases, and 1 with no value). Over amorphous materials of all sorts, they were 1% high and 2% for 50 bond lengths, and 1% high and 13% for 53 coordination numbers. The index did no better than predicting no change. No formation energy or thermal conductivity was compared.", "properties": {"Young's modulus": {"bar": "missed, with an error in a change of 31%, against a bar of 22% and 143% for predicting no change", "least_change_taken_as_resolved": "37%"}, "dielectric constant κ": {"bar": "missed, with an error in a change of 23%, against a bar of 15% and 40% for predicting no change", "least_change_taken_as_resolved": "27%"}, "mean bond length": {"bar": "missed, with an error in a change of 2.7% among films, against a bar of 2% and 22% for predicting no change", "least_change_taken_as_resolved": "4%"}, "mean coordination number": {"bar": "missed, with an error in a change of 13% (15% among films), against a bar of 10% and 69% for predicting no change", "least_change_taken_as_resolved": "17%"}}, "failed": {"refractive index": "an error in a change of 76%, against a bar of 3.5% and 18% for predicting no change"}}, "atoms_in_the_cell": {"B": 26, "C": 27, "H": 12, "Si": 45}, "density_g_per_cm3": 2.275, "youngs_modulus_gpa": 162.511, "mean_coordination": 4.092, "mean_bond_length_angstrom": 1.961, "formation_energy_ev_per_atom": 0.252, "pressure_gpa": -4.689, "bulk_modulus_gpa": 88.917, "shear_modulus_gpa": 67.974, "hse06_gap_between_levels_at_gamma_ev": 0.442, "failures": ["It gave no response to a field. Its gap in r²SCAN is under 0.25 eV, which is too narrow for a finite field."], "structure_from_the_learned_potential": {"cubic_cell_side_angstrom": 11.115, "positions_angstrom": {"B": [[10.409, 4.567, 6.999], [4.009, 1.471, 9.917], [6.116, 3.553, 8.63], [4.647, 2.831, 8.928], [2.527, 1.415, 7.355], [4.107, 1.409, 8.145], [8.914, 1.981, 5.372], [0.123, 4.983, 10.609], [1.77, 2.999, 7.029], [0.189, 1.581, 0.308], [8.818, 6.787, 7.017], [5.567, 2.097, 0.996], [7.814, 7.684, 5.679], [7.106, 0.123, 4.729], [2.674, 0.766, 9.022], [10.218, 2.382, 6.366], [5.286, 9.593, 3.602], [0.372, 3.542, 5.923], [7.707, 4.493, 7.637], [7.988, 8.88, 3.686], [9.079, 10.306, 5.703], [10.56, 1.564, 7.959], [1.197, 1.979, 8.383], [7.498, 6.391, 3.208], [9.733, 4.309, 10.147], [0.106, 3.075, 7.49]], "C": [[8.918, 5.182, 6.878], [8.865, 8.88, 5.001], [3.513, 9.202, 11.049], [8.279, 4.44, 10.831], [8.516, 0.507, 5.179], [4.749, 5.447, 3.412], [7.347, 4.933, 2.475], [7.062, 3.087, 7.401], [7.195, 6.503, 4.734], [4.912, 0.974, 0.001], [5.222, 7.779, 8.879], [8.082, 3.199, 4.7], [6.674, 5.123, 8.661], [4.604, 8.45, 4.459], [4.648, 5.947, 6.263], [6.845, 10.009, 3.717], [5.892, 1.093, 5.192], [5.926, 6.703, 0.453], [7.387, 7.511, 7.175], [6.376, 1.705, 2.338], [4.351, 10.593, 2.763], [6.62, 10.055, 0.732], [9.871, 5.959, 4.201], [1.04, 5.543, 0.608], [5.353, 3.612, 0.607], [8.062, 7.72, 2.487], [8.108, 7.669, 10.21]], "H": [[1.447, 1.779, 3.714], [8.713, 0.18, 2.119], [2.554, 3.862, 7.203], [10.879, 0.002, 3.936], [10.38, 2.175, 3.118], [3.849, 2.132, 3.495], [0.777, 5.188, 9.51], [10.146, 10.083, 1.125], [7.754, 2.251, 7.555], [3.346, 3.709, 5.106], [9.79, 7.472, 7.368], [2.555, 5.618, 8.098]], "Si": [[2.982, 6.539, 7.016], [7.406, 3.172, 3.029], [6.431, 2.84, 5.663], [2.821, 8.0, 3.838], [3.831, 3.707, 10.57], [10.014, 7.642, 9.975], [6.681, 0.405, 10.505], [2.534, 9.855, 9.393], [6.887, 3.148, 10.523], [8.942, 4.578, 1.423], [0.061, 10.689, 0.209], [4.151, 9.605, 5.994], [5.696, 5.191, 1.682], [2.532, 10.086, 2.889], [1.186, 0.37, 4.096], [11.094, 9.613, 9.234], [0.28, 7.281, 0.864], [2.31, 11.069, 6.059], [4.957, 1.154, 3.536], [5.389, 0.321, 6.897], [10.395, 2.39, 9.814], [10.754, 2.817, 1.831], [1.343, 7.047, 5.434], [8.435, 5.064, 5.062], [9.696, 6.652, 2.411], [7.266, 11.066, 2.204], [3.758, 8.491, 7.952], [4.662, 4.39, 5.091], [1.827, 9.203, 0.87], [10.066, 7.474, 5.347], [7.062, 8.49, 8.739], [2.894, 5.767, 0.23], [7.239, 8.151, 0.774], [1.197, 4.587, 2.294], [3.151, 5.895, 2.614], [7.325, 10.793, 8.329], [4.435, 7.471, 10.59], [10.416, 5.579, 8.722], [5.88, 6.438, 7.646], [5.342, 6.752, 4.705], [7.245, 5.943, 10.264], [0.391, 5.056, 4.581], [1.868, 2.185, 10.429], [4.724, 10.412, 0.841], [9.726, 10.843, 7.645]]}}, "structure_relaxed_by_dft": {"cubic_cell_side_angstrom": 11.115, "positions_angstrom": {"B": [[10.337, 4.622, 7.113], [4.021, 1.475, 9.908], [6.072, 3.587, 8.581], [4.644, 2.843, 8.962], [2.572, 1.471, 7.385], [4.132, 1.394, 8.143], [8.89, 1.967, 5.348], [0.152, 4.966, 10.648], [1.779, 3.026, 7.002], [0.168, 1.552, 0.323], [8.832, 6.807, 6.98], [5.546, 2.109, 1.019], [7.844, 7.697, 5.688], [7.081, 0.117, 4.693], [2.686, 0.744, 9.031], [10.129, 2.291, 6.435], [5.296, 9.592, 3.575], [0.348, 3.628, 5.961], [7.708, 4.501, 7.622], [7.995, 8.887, 3.653], [9.083, 10.314, 5.66], [10.559, 1.55, 7.954], [1.204, 1.986, 8.402], [7.507, 6.406, 3.21], [9.784, 4.295, 10.121], [0.115, 2.99, 7.42]], "C": [[8.899, 5.168, 6.85], [8.868, 8.903, 4.952], [3.502, 9.209, 11.035], [8.303, 4.413, 10.793], [8.484, 0.512, 5.135], [4.788, 5.454, 3.408], [7.385, 4.927, 2.464], [7.026, 3.099, 7.388], [7.208, 6.515, 4.731], [4.904, 1.002, 0.004], [5.232, 7.793, 8.875], [8.073, 3.198, 4.696], [6.68, 5.128, 8.654], [4.62, 8.459, 4.471], [4.642, 5.926, 6.269], [6.83, 9.994, 3.689], [5.863, 1.072, 5.189], [5.945, 6.7, 0.44], [7.353, 7.54, 7.155], [6.364, 1.716, 2.333], [4.347, 10.572, 2.743], [6.622, 10.082, 0.703], [9.877, 5.962, 4.157], [1.048, 5.563, 0.636], [5.356, 3.626, 0.615], [8.058, 7.733, 2.471], [8.133, 7.684, 10.189]], "H": [[1.255, 1.72, 3.759], [8.719, 0.214, 2.105], [2.566, 3.912, 7.098], [10.89, 10.889, 4.118], [10.305, 2.169, 3.091], [3.813, 2.104, 3.451], [0.857, 5.212, 9.528], [10.107, 10.056, 1.063], [7.701, 2.243, 7.548], [3.349, 3.709, 5.053], [9.637, 7.387, 7.685], [2.571, 5.609, 8.161]], "Si": [[2.984, 6.5, 7.036], [7.33, 3.192, 3.066], [6.424, 2.832, 5.639], [2.809, 7.962, 3.875], [3.834, 3.725, 10.617], [10.061, 7.713, 10.004], [6.692, 0.485, 10.498], [2.518, 9.85, 9.371], [6.89, 3.131, 10.512], [8.974, 4.609, 1.386], [0.082, 10.668, 0.219], [4.186, 9.569, 6.013], [5.729, 5.204, 1.676], [2.535, 10.035, 2.9], [1.166, 0.283, 4.12], [0.017, 9.648, 9.194], [0.281, 7.324, 0.883], [2.382, 0.007, 6.067], [4.939, 1.128, 3.519], [5.411, 0.296, 6.9], [10.487, 2.402, 9.822], [10.715, 2.828, 1.821], [1.317, 7.01, 5.483], [8.431, 5.065, 5.04], [9.69, 6.679, 2.388], [7.263, 11.073, 2.197], [3.752, 8.478, 7.961], [4.668, 4.391, 5.069], [1.818, 9.215, 0.89], [10.011, 7.469, 5.355], [7.078, 8.491, 8.727], [2.921, 5.81, 0.224], [7.258, 8.166, 0.754], [1.235, 4.534, 2.29], [3.178, 5.876, 2.614], [7.323, 10.797, 8.337], [4.45, 7.491, 10.589], [10.561, 5.679, 8.807], [5.883, 6.451, 7.637], [5.373, 6.764, 4.731], [7.275, 5.955, 10.244], [0.388, 5.074, 4.526], [1.851, 2.176, 10.422], [4.726, 10.425, 0.828], [9.745, 10.803, 7.599]]}}, "run_times": ["melt and quenches on learned NEPs in LAMMPS, and an anneal on PET-MAD-S 1.6, 6 runs (105 to 111 atoms): 5,521 to 6,223 s each on 4 vCPUs (AMD EPYC).", "r²SCAN+rVV10 relaxation in VASP, 6 runs (105 to 111 atoms): 576 to 1,477 s each on 16 vCPUs (AMD EPYC, Intel Xeon).", "r²SCAN response to a field in VASP, with no result, 2 runs: 66 to 1,960 s each on 16 vCPUs (AMD EPYC, Intel Xeon).", "r²SCAN+rVV10 elastic constants in VASP, 6 runs (105 to 111 atoms): 610 to 1,596 s each on 16 vCPUs (AMD EPYC, Intel Xeon).", "HSE06 levels in VASP, 4 runs (107 to 110 atoms): 61 to 117 s each on 16 vCPUs (AMD EPYC).", "r²SCAN optical spectrum in VASP, 4 runs (107 to 110 atoms): 255 to 854 s each on 16 vCPUs (AMD EPYC, Intel Xeon).", "r²SCAN response to a field in VASP, 2 runs (107 atoms): 747 to 889 s each on 16 vCPUs (AMD EPYC).", "r²SCAN+rVV10 force constants in VASP, 2 runs (107 atoms): 607 to 961 s each on 16 vCPUs (AMD EPYC)."]}